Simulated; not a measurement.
{"formula": "SiC", "crystal": "3C-SiC", "space_group": "F-43m", "property": "how much a point defect lowers the lattice thermal conductivity", "of": {"defect": "Pt between the atoms", "charge": 2, "unpaired_electrons": 0, "masses_amu": {"Pt": 195.1}, "1e20_per_cm3_as_percent_of_the_atoms": 0.1}, "series": ["Defects between the atoms in 3C-SiC, at a charge of +2, as scatterers of heat", "Pt between the atoms in 3C-SiC, at each charge, as a scatterer of heat", "Pt between the atoms in different crystals, at a charge of +2, as a scatterer of heat"], "method": {"programs": "VASP 6.6.1 for the forces, phono3py 4.13 for three-phonon scattering and the Boltzmann equation, FourPhonon 1.3 for four-phonon scattering, and our own scripts for the sum over the three lowest branches, isotope scattering (by Tamura's formula), relaxations, force constants and T-matrix", "steps": ["The defect's spin and starting structure were taken from a separate search of ours in VASP, among several structures. ", "It was relaxed in r²SCAN in supercells of 64 and 216 sites, and from r²SCAN's structure in HSE06 and in PBEsol in 64, each at that method's own lattice constants, in a uniform background charge. Since one k-point can distort a defect in the small supercell, r²SCAN relaxed it there with 4 symmetric ones, and the force that one alone then leaves was taken out of the other two methods' relaxations. Its distances and stretching constants are given for the large supercell in r²SCAN, and for the small one in the other two.", "In each of those, force constants were calculated for the guest and its first neighbours, and for any far-moved or spin-bearing atoms and their neighbours, by moves of ±0.02 Å, with symmetry used for equivalent atoms. In r²SCAN's small supercell that was done for the nearest 17 atoms, out to about the second neighbours, and every method takes the outer ones' part from there. HSE06 and PBEsol take the change from the small supercell to the large one from r²SCAN. Further out, to about 8 Å, the change in the force constants comes from the defect's strain and the pure crystal's third-order constants.", "Each phonon's rate of scattering is the T-matrix's, which holds to all orders for one defect in an endless crystal (after Mingo and others, 2010). It's averaged over the defect's orientations, multiplied by the concentration, and added to the phonon's other rates. A rate that is given for a frequency is a weighted mean over the phonons within about 12% of it, each scaled to it as the fourth power (or within about 20% and as the square, for the pure crystal's). So near a sharp resonance it can be far from the rate at that very frequency. Mass and bonds interfere, so their separate parts don't add up to the whole. A resonance here is a frequency at which one scattering channel's phase shift rises through an odd multiple of π/2, where that channel scatters as strongly as it can. It may be sharp or very broad, and is counted only if the shift goes on by at least 0.1π before it falls back. The shifts are found with the crystal's spectrum smoothed over about 0.2% of its highest frequency, so a resonance that needs a sharper feature of that spectrum, such as a flat band's edge, isn't counted. In 200 tests on coarser grids of frequencies and wavevectors, 96% gave the same result within 3%. In the others the lowest resonance moved by up to 60%, or was found on only one grid.", "The pure crystal was relaxed in each method, at 0 K and with no thermal expansion. HSE06's was relaxed in r²SCAN with the hybrid's change in the forces and stress added, as found in a supercell of 64 atoms.", "Its harmonic force constants come from moving each atom by ±0.02 Å, in r²SCAN in a supercell of 216 atoms. HSE06's and PBEsol's are those, plus the method's own difference from r²SCAN in 64 atoms. Each supercell has one k-point, away from Γ, and a cutoff of 420 eV. The dipoles' long-range part has VASP's Born charges in PBEsol, and the electronic permittivity in r²SCAN from our DFT code. It's multiplied by 1.02 in HSE06 and 0.92 in PBEsol, as fitted to their distant force constants.", "Its third- and fourth-order constants were fitted to the forces in small, randomly shaken supercells, in r²SCAN and in PBEsol. HSE06 has no fit of its own. It takes r²SCAN's, with the third order multiplied by 1.02, the ratio of the two methods' cubic forces in one shaken supercell.", "The conductivity is the lattice's alone, with three-phonon, four-phonon and natural isotope scattering, and is a mean over directions unless one is named. Relaxation times were summed over a mesh of 29,791 wavevectors, except in the three lowest branches, which our own script summed over 6,000 distinct ones that crowd towards Γ. There the three- and four-phonon rates are interpolated, with the three-phonon ones near Γ calculated on meshes two and four times as fine. For longer waves than were calculated, both are taken to fall as the square of the frequency. What the full solution of the Boltzmann equation adds to the relaxation times' result was taken from a mesh of 9,261 wavevectors, and the tunnelling between branches was added."], "known_error": "This method missed our pass mark against measurements at 300 K. For 11 impurities that give few free carriers, r²SCAN's added thermal resistivity is typically off by a factor of 1.6, either way, where the mark was 1.5. The worst three are off by 2.5 to 3, and the conductivity itself typically by 22%. Of 21 pairs of their samples that differ clearly, 15 are in the right order. A twelfth impurity gave no result. No interstitial is in that check. It's much worse for dopants that give free carriers. For five in Si, 3C-SiC and GaN, the measured added resistivity is typically four times r²SCAN's, and can be far more, probably because the carriers' own scattering is left out. So these values aren't those of a crystal with that many free carriers. The change in the force constants is cut off beyond the nearest atoms, in every method alike. Against r²SCAN's own forces for a frozen sound wave, on ten dopants, that put the bonds' part of the scattering off by about 10% in the middle of the acoustic band, and by a typical factor of 1.5 (2.7 at worst) at the lowest frequencies tested, either way. Against published calculations of 12 defects, r²SCAN's added resistivity is within 40% for nine. For three shallow dopants it's about two to four times smaller than theirs, which we haven't explained."}, "structure": {"host": {"sites_in_r²SCAN": [["Si", "4a", 0.0, 0.0, 0.0], ["C", "4c", 0.25, 0.25, 0.25]], "starting_structure": "a measured one from the Crystallography Open Database"}, "the_guest's_place_in_r²SCAN_as_fractions_of_the_cell": [0.608, 0.027, 0.891], "nearby_atoms_in_r²SCAN_in_Å_from_the_guest_with_x_along_a_and_y_in_the_plane_of_a_and_b": [["Pt", 0.0, 0.0, 0.0], ["C", 0.62, 1.64, -0.62], ["C", 0.61, -1.28, 1.65], ["C", -1.65, -1.28, -0.61], ["Si", 2.06, -0.34, 0.68], ["Si", -0.68, -0.34, -2.06], ["Si", -0.57, 2.34, 0.57], ["C", -1.6, 1.02, 1.6], ["Si", -0.49, -2.45, 0.49], ["Si", -2.73, -0.1, 0.49], ["Si", -0.49, -0.1, 2.73], ["C", 2.89, -1.28, -0.63], ["C", 0.63, -1.28, -2.89], ["Si", 1.71, -2.31, -1.71]]}, "notes": {"on all the methods": ["These values are for this defect alone, spread at random, with no clusters or precipitates. The higher concentrations may be far more than the crystal can dissolve.", "A charged defect comes with free carriers or with other defects that balance its charge, and their own scattering is left out, as is any heat that carriers conduct. For a shallow dopant, the free carriers can scatter more than the dopant does.", "The charge's pull on the ions is included only within the supercell. In 16 tests in r²SCAN, carrying it on to 11 Å by Coulomb's law typically raised the added resistivity by about 10% (from −4 to +21%), so it's probably a little low here, unless other charges screen that pull. The rates at the lowest frequencies typically rose by half, and at most nearly threefold, while some others fell. In 56 more tests it moved the lowest resonance by over 10% in about a tenth, and at most by a factor of two.", "Spin–orbit coupling is left out.", "In r²SCAN, the added resistivity at 1e20 per cm³ changes by 9% without the finest mesh of wavevectors, by relaxation times, and by 0.53% if the second neighbours' own force constants come from the strain alone.", "In the small supercell, one k-point leaves a force of up to 0.20 eV/Å in r²SCAN on the structure that was relaxed with several. So the defect feels its periodic images strongly there, and the other methods' differences from r²SCAN are less sure.", "The pure crystal's own force constants and scattering rates were calculated once beforehand, in 93 core-hours, which the runs below leave out.", "VASP prints its BRMIX warning once in a charged cell's first, rough run, since that starts from neutral atoms' density. That one is harmless."]}, "run_times": ["r²SCAN relaxation in VASP, 2 runs (65 to 217 atoms): 287 to 901 s each on 32 vCPUs (AMD EPYC).", "r²SCAN relaxation in VASP (65 atoms): 46 s on 16 vCPUs (AMD EPYC).", "r²SCAN force constants in VASP (65 atoms): 1,366 s on 16 vCPUs (AMD EPYC).", "the change in the force constants, and the supercell's stability, 4 runs: 1 to 2 s each on 4 vCPUs (AMD EPYC, Intel Xeon).", "r²SCAN force constants in VASP, 10 runs (217 atoms): 640 to 1,137 s each on 32 vCPUs (AMD EPYC, Intel Xeon).", "the T-matrix, and the Boltzmann equation in phono3py, 3 runs: 285 to 408 s each on 16 vCPUs (Intel Xeon).", "the scattering's phase shifts, for any resonances, 3 runs: 61 to 96 s each on 16 vCPUs (AMD EPYC).", "HSE06 relaxation in VASP (65 atoms): 269 s on 16 vCPUs (AMD EPYC).", "HSE06 force constants in VASP, 2 runs (65 atoms): 581 to 2,662 s each on 16 vCPUs (AMD EPYC, Intel Xeon).", "PBEsol relaxation in VASP (65 atoms): 57 s on 16 vCPUs (AMD EPYC).", "PBEsol force constants in VASP (65 atoms): 603 s on 16 vCPUs (AMD EPYC)."]}